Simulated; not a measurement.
{"formula": "C9H14O6", "space_group": "P2_1", "property": "effective masses", "method": {"name": "r²SCAN+rVV10 without spin–orbit coupling or phonons, as the bare bands' conductivity masses, averaged over each edge's carriers at 300 K", "program": "The DFT code and BoltzTraP2 26.3.1"}, "notes": ["A carrier's mass is the harmonic mean over directions.", "The distance to the next band is the least at one k-point, among the states within 0.1 eV of the edge.", "A density-of-states mass gives the effective density of states at 300 K, and can lie under the conductivity mass where a band isn't parabolic.", "Values are capped at 50 mₑ. A heavier mass is only rough, and the interpolation's noise can make it far too light.", "Coordinates of k are in the reciprocal axes of the conventional cell.", "The remaining notes are on the crystal's structure and ground state.", "In a crystal of molecules, the gap in r²SCAN+rVV10 was typically 35 to 45% narrower than by G₀W₀ in our tests."], "values": {"electron_mass_mₑ": 33, "electron_masses_by_direction_mₑ": {"along b": 11, "at 18° from a": "over 50", "at 18° from the normal to the ab plane": "over 50"}, "electron_density_of_states_mass_mₑ": 19, "effective_density_of_conduction_states_at_300_K_per_cm3": 2.1e+21, "conduction_bottom_at": "zone-boundary point k = (0.5, 0, 0)", "distance_to_the_next_conduction_band_eV": 0.07, "hole_mass_mₑ": 9.5, "hole_masses_by_direction_mₑ": {"along a": 5.6, "along b": 8.2, "normal to the ab plane": "over 50"}, "hole_density_of_states_mass_mₑ": 7.3, "effective_density_of_valence_states_at_300_K_per_cm3": 4.9e+20, "valence_top_at": "Γ", "distance_to_the_next_valence_band_eV": 0.08}, "structure": {"cell": {"a": 8.691, "b": 5.028, "c": 10.39, "beta": 99.01}, "sites": [["C", "2a", 0.0365, 0, 0.3129], ["C", "2a", 0.0422, 0.2752, 0.3664], ["C", "2a", 0.177, 0.1087, 0.1215], ["C", "2a", 0.1764, 0.9452, 0.2453], ["C", "2a", 0.306, 0.1699, 0.4517], ["C", "2a", 0.3324, 0.0179, 0.3308], ["C", "2a", 0.3476, 0.1004, 0.1024], ["C", "2a", 0.3989, 0.5981, 0.7333], ["C", "2a", 0.4293, 0.1708, 0.2406], ["H", "2a", 0.0045, 0.1653, 0.9844], ["H", "2a", 0.0362, 0.8612, 0.3939], ["H", "2a", 0.073, 0.472, 0.7529], ["H", "2a", 0.1483, 0.3162, 0.1399], ["H", "2a", 0.177, 0.7346, 0.2197], ["H", "2a", 0.2252, 0.832, 0.76], ["H", "2a", 0.2781, 0.0349, 0.5269], ["H", "2a", 0.3558, 0.807, 0.9776], ["H", "2a", 0.3535, 0.6397, 0.6308], ["H", "2a", 0.3748, 0.2431, 0.0294], ["H", "2a", 0.3929, 0.8341, 0.364], ["H", "2a", 0.3829, 0.3857, 0.7511], ["H", "2a", 0.4067, 0.2889, 0.4914], ["H", "2a", 0.4271, 0.55, 0.1867], ["O", "2a", 0.069, 0.9277, 0.6441], ["O", "2a", 0.0703, 0.013, 0.0142], ["O", "2a", 0.1789, 0.3618, 0.4279], ["O", "2a", 0.3163, 0.7537, 0.8144], ["O", "2a", 0.3923, 0.8397, 0.0709], ["O", "2a", 0.4117, 0.4466, 0.2631]], "relaxed_in": "r²SCAN+rVV10", "starting_structure": "a measured one from the Crystallography Open Database"}, "ground_state": {"method": "r²SCAN+rVV10", "program": "dft", "energy_above_hull_meV_per_atom": 189, "magnetic_order": "none"}, "notes_on_the_results": {"notes": ["Electrons, whose edge lies at the zone-boundary point k = (0.5, 0, 0): 11.4 mₑ along b, 290 at 18° from a and 1100 at 18° from the normal to the ab plane, with a harmonic mean of 32.6. Their density-of-states mass, with all bands and valleys, is 19.4 mₑ. At the edge's own wavevector, the next band lies 0.43 eV higher. Among the states within 0.1 eV of the edge, that vertical distance falls to about 0.07 eV.", "Holes, whose edge lies at Γ: 5.60 mₑ along a, 8.25 along b and 65 normal to the ab plane, with a harmonic mean of 9.52. Their density-of-states mass, with all bands and valleys, is 7.25 mₑ. At the edge's own wavevector, the next band lies 0.33 eV lower. Among the states within 0.1 eV of the edge, that vertical distance falls to about 0.08 eV.", "The remaining notes are on the crystal's structure and ground state.", "Its volume ends 6% smaller than in the measured structure from which it began. The calculation leaves out thermal and zero-point expansion."], "on_the_method": {"known_error": "We have no test on crystals of molecules or on bands as narrow as its electrons' and holes', whose masses depend strongly on the functional, and whose real carriers often hop as small polarons."}}, "run_times": {"this_property": ["r²SCAN+rVV10 single point with band energies, 6 runs (58 atoms, 24 k-points): from 8 s (bands at 1 k-point) to 2.0 min (bands at 320 k-points) on 16 vCPUs, summing to 5.3 min.", "BoltzTraP2, band interpolation and Boltzmann transport (58 atoms, 6 bands, 383 irreducible k-points): 4 s on 4 vCPUs (Intel Xeon).", "Together these used 85 vCPU-minutes."]}}